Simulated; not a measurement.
{"formula": "BaMn2Sb2", "space_group": "I4/mmm", "property": "relaxed structure and ground state", "method": {"name": "LDA", "program": "dft", "in_general": "The crystal is relaxed with density functional theory in a plane-wave PAW code, using LDA, the local density approximation, with spin. DFT starts from a learned potential's guess (PET-MAD or PET-OMat) where that lies near the starting structure, and from the starting structure too where the guess goes far. A few collinear magnetic orders are tried wherever a moment survives, and the relaxation keeps the starting symmetry unless such an order lowers it. All this is at 0 K, for perfectly ordered crystals, without zero-point energy, spin–orbit coupling, a Hubbard U or long-range dispersion forces.", "caveats": ["Its PAW files were made for PBE, and in tests two programs' LDA formation energies typically differed by 0.01 eV per atom, and by 0.02 in oxides."]}, "values": {"volume_Å3_per_atom": 23.91, "density_g_per_cm3": 6.81, "formation_energy_eV_per_atom": -0.23, "band_gap_eV": 0.0, "magnetic_order": "antiferromagnetic", "net_spin_moment_μB_per_formula_unit": 0.0, "largest_atomic_spin_moment_μB": 3.12}, "structure": {"cell": {"a": 4.215, "c": 13.457}, "sites": [["Ba", "2a", 0, 0, 0], ["Mn", "4d", 0, 0.5, 0.25], ["Sb", "4e", 0, 0, 0.362]], "relaxed_in": "LDA", "starting_structure": "a calculated one from the Materials Project", "before_relaxation": {"space_group": "I4/mmm", "cell": {"a": 4.53, "c": 12.944}, "sites": [["Ba", "2a", 0, 0, 0], ["Mn", "4d", 0, 0.5, 0.25], ["Sb", "4e", 0, 0, 0.3638]]}}, "notes_on_the_results": {"notes": ["Relaxed BaMn₂Sb₂: space group I4/mmm, 5 atoms in the primitive cell, 23.91 Å³ per atom, 6.81 g/cm³", "Neighbours: Ba has 8 Sb at 3.51 Å. Mn has 4 Sb at 2.59 Å and 4 Mn at 2.98 Å. Sb has 4 Mn at 2.59 Å and 4 Ba at 3.51 Å. The shortest Sb–Sb distance is 3.71 Å and Ba–Mn 3.97 Å.", "Formation energy: −0.230 eV per atom, from bcc Ba (space group Im-3m), α-Mn (space group I-43m) and rhombohedral Sb (space group R-3m).", "Magnetism: antiferromagnetic, with no net moment. Spins are opposed in all of the Mn–Mn pairs at 2.98 Å and in none at 4.22 Å. The spins form alternating (101) layers, 2.0 Å apart. The moments within atomic spheres, whose radii are about 0.4 of each atom's shortest bond and so grow with it, are Mn ±3.12 μB.", "This is the lowest state found from 27 collinear starts. On one structure close to the final one, rougher runs with fewer k-points give the states these energies in meV per Mn, by the share of Mn–Mn pairs that are opposed: this order (all at 2.98 Å and all at 6.73 Å), −218; all at 2.98 Å and none at 6.73 Å, −176; half at 2.98 Å and half at 6.73 Å, −105; half at 2.98 Å and none at 6.73 Å, −68; parallel, 0. With each relaxed and with the full k-points, this state lies 112 meV per Mn below parallel spins. The list leaves out further states, from +0.7 up.", "Band gap (LDA): none, as the valence and conduction bands overlap, by at least 0.04 eV. The density of states at the Fermi level, averaged over about 0.1 eV, is 0.14 per eV per atom."]}, "run_times": {"this_calculation": ["LDA single point, 34 runs: from 4 s (5 atoms, 75 k-points, spin-polarised) to 19 s (10 atoms, 144 k-points, spin-polarised, light settings) on 4 vCPUs, summing to 5.8 min.", "LDA single point, 2 runs (spin-polarised, light settings): 8 s (20 atoms, 128 k-points) and 9 s (10 atoms, 288 k-points) on 16 vCPUs.", "LDA relaxation, 4 runs (5 atoms, spin-polarised): from 10 s (400 k-points, 4 steps) to 41 s (400 k-points, 7 steps) on 4 vCPUs, summing to 1.7 min.", "LDA relaxation, 2 runs (spin-polarised, 6 steps): 12 s (20 atoms, 98 k-points) and 16 s (10 atoms, 196 k-points) on 16 vCPUs.", "LDA single point with band energies, 2 runs (5 atoms, 800 k-points, spin-polarised): 18 s (bands at 20 k-points) and 42 s (bands at 172 k-points) on 4 vCPUs (Intel Xeon).", "LDA single point with band energies (5 atoms, 800 k-points, bands at 545 k-points, spin-polarised): 22 s on 16 vCPUs (Intel Xeon).", "Together these used 52 vCPU-minutes."]}}